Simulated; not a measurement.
{"formula": "CdS6I2", "space_group": "C2/m", "property": "electric field gradients and quadrupole couplings", "method": {"name": "r²SCAN+rVV10", "program": "dft", "known_error": "In our tests on 74 crystals, 83 quadrupole couplings of various elements lay typically 10% from the measured ones, and within 25% four times in five, though small ones can be far off."}, "notes": ["The gradients are for atoms at rest. Vzz is the tensor's principal value of largest size. A coupling is the size of eQVzz/h, for the isotope's tabulated quadrupole moment Q (Stone, IAEA, INDC(NDS)-0833, 2021). A site's number counts its element's sites in the structure's order.", "Spin–orbit coupling is left out, which can move the gradients at and beside I. In our tests it moved some heavy elements' by next to nothing, and Bi's in Bi₂Se₃ by over half.", "The remaining notes are on the crystal's structure and ground state.", "The gap in r²SCAN+rVV10 is typically 20 to 30% too narrow, by our tests."], "structure": {"cell": {"a": 8.888, "b": 13.401, "c": 4.209, "beta": 92.87}, "sites": [["Cd", "2a", 0, 0, 0], ["S", "4i", 0.3068, 0, 0.1443], ["S", "8j", 0.1105, 0.3764, 0.091], ["I", "4h", 0, 0.1533, 0.5]], "relaxed_in": "r²SCAN+rVV10", "starting_structure": "a calculated one from the Open Quantum Materials Database"}, "values": {"sites": {"Cd": {"Vzz_1e21_V_per_m2": 3.75, "asymmetry": 0.22}, "S1": {"Vzz_1e21_V_per_m2": -24.1, "asymmetry": 0.46, "isotope": "33S", "quadrupole_coupling_size_MHz": 40.5, "highest_NQR_line_MHz": 21.0}, "S2": {"Vzz_1e21_V_per_m2": -29.2, "asymmetry": 0.39, "isotope": "33S", "quadrupole_coupling_size_MHz": 49.0, "highest_NQR_line_MHz": 25.1}, "I": {"Vzz_1e21_V_per_m2": -23.6, "asymmetry": 0.38, "Vzz_axis": "along a", "isotope": "127I", "quadrupole_coupling_size_MHz": 392, "highest_NQR_line_MHz": 114}}}, "ground_state": {"method": "r²SCAN+rVV10", "program": "dft", "energy_above_hull_meV_per_atom": 40, "magnetic_order": "none"}, "notes_on_the_results": {"notes": ["By Löwdin's projections, I's p orbital along the axis of Vzz holds 1.93 electrons, and the two across it 1.80 each on average. These counts move charge from anions to cations, so they compare only between sites with like neighbours, and to about 0.03 electron. In our tests an imbalance of under 0.2 electron followed the gradient poorly.", "The remaining notes are on the crystal's structure and ground state.", "The crystal's relaxation began in space group P-1 with 9 atoms in the primitive cell, and ended within 0.03 Å of the higher symmetry of space group C2/m."]}, "run_times": {"this_property": ["r²SCAN+rVV10 single point with electric field gradients (9 atoms, 180 k-points): 17 s on 16 vCPUs (Intel Xeon).", "r²SCAN+rVV10 single point (9 atoms, 180 k-points): 7 s on 16 vCPUs (AMD EPYC).", "Together these used 6.4 vCPU-minutes."]}}